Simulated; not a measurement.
{"formula": "K2CaCeF8", "space_group": "I-4m2", "property": "Bader charges", "method": {"name": "r²SCAN, with Bader's analysis of the density", "program": "our DFT code", "known_error": "In our tests on over 100 crystals, our DFT code's and VASP's mean charges of an element differed by 0.01 e in the median, and by about 0.3 e at most, in perchlorates, where our DFT code's match a calculation with all the electrons."}, "notes": ["A Bader charge is not an oxidation state: in a salt it's usually smaller, and in an alloy it also counts how the atoms share the space.", "Our own script averages the atoms' charges, and gives any maximum of the density on a bond between two like atoms of a non-metal or metalloid to those atoms.", "The remaining notes are on the crystal's structure and ground state.", "The gap of a halide in r²SCAN is typically 25 to 35% too narrow, by our tests."], "structure": {"cell": {"a": 5.831, "c": 10.962}, "sites": [["K", "2a", 0, 0, 0], ["K", "2c", 0, 0.5, 0.25], ["Ca", "2b", 0, 0, 0.5], ["Ce", "2d", 0, 0.5, 0.75], ["F", "16j", 0.2115, 0.2611, 0.6288]], "relaxed_in": "r²SCAN", "starting_structure": "a calculated one from the Alexandria database"}, "values": {"mean_charges_e": {"K": 0.89, "Ca": 1.72, "Ce": 2.66, "F": -0.77}, "mean_basin_volumes_Å3": {"K": 17.4, "Ca": 12.2, "Ce": 15.1, "F": 15.1}}, "ground_state": {"method": "r²SCAN", "program": "our DFT code", "energy_above_hull_meV_per_atom": 28, "magnetic_order": "none"}, "run_times": {"this_property": ["Our DFT code, r²SCAN single point with Bader charges (12 atoms, 200 k-points): 23 s on 4 vCPUs (Intel Xeon)."]}}